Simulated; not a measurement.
{"formula": "CsHS2O7", "space_group": "P-1", "property": "Seebeck coefficient against doping and temperature", "of": {"carriers": "electrons"}, "method": {"name": "Boltzmann equation at a constant relaxation time, on HSE06's bands with spin–orbit coupling, as our own script fitted them to its levels and r²SCAN's", "program": "The DFT code and BoltzTraP2 26.3.1", "known_error": "In our only tests with gaps over 1 eV in r²SCAN, on three oxides and TiCoSb, whose gaps reach 2.2 eV, it fell short of all 14 measured coefficients, typically by a third. Our checks add no k-points between the lines that a note describes, so a value can occasionally be off by several times what they show, above all where many bands cross near an edge, as in a supercell."}, "notes": ["Each mass is that of one parabolic band with as many electrons and the same conductivity or Seebeck coefficient.", "The values without an axis are for grains of all orientations side by side. In so low a symmetry the axes are the conductivity's principal ones, which are found anew at each doping and temperature.", "While one sign of carrier conducts, the coefficient depends on how the relaxation time changes with energy, and not on its length. The second set of values has scattering in proportion to the density of states, which in doped crystals missed measurements by more, nearly always falling short, and sometimes had the wrong sign.", "The highest power factor is sought among the dopings of 10¹⁷ to 10²¹ per cm³ that give the coefficient the carriers' own sign, and leave the Fermi level within 0.5 eV of the gap.", "Doping only moves the Fermi level in the static crystal's bands, which is crude at 10²¹ per cm³. Phonon drag and polarons are left out, and whether the crystal can be so doped or so heated isn't calculated.", "The remaining notes are on the crystal's structure and ground state.", "The gap in r²SCAN is typically 20 to 30% too narrow, by our tests."], "caution": "Some of these results are doubtful; see the notes after them.", "structure": {"cell": {"a": 5.422, "b": 7.992, "c": 8.808, "alpha": 93.66, "beta": 103.41, "gamma": 106.1}, "sites": [["Cs", "2i", 0.202, 0.3117, 0.1364], ["H", "2i", 0.1856, 0.8902, 0.3453], ["S", "2i", 0.1506, 0.3056, 0.6175], ["S", "2i", 0.482, 0.1383, 0.8208], ["O", "2i", 0.1001, 0.8534, 0.4339], ["O", "2i", 0.157, 0.4047, 0.7606], ["O", "2i", 0.1847, 0.3893, 0.4831], ["O", "2i", 0.2399, 0.0318, 0.849], ["O", "2i", 0.3524, 0.9589, 0.2282], ["O", "2i", 0.3731, 0.7085, 0.0641], ["O", "2i", 0.3903, 0.2202, 0.6521]], "relaxed_in": "r²SCAN", "starting_structure": "a calculated one from the Materials Project"}, "values": {"net_doping_per_cm3": [1e+18, 1e+19, 1e+20, 1e+21], "seebeck_coefficient_microvolt_per_K": {"300 K": [-417, -225, -76, null], "600 K": [-508, -312, -134, null], "900 K": [-561, -364, -178, null]}, "seebeck_coefficient_with_scattering_by_density_of_states_microvolt_per_K": {"300 K": [-371, -183, -50, null], "600 K": [-460, -265, -96, null], "900 K": [-511, -314, -132, null]}, "seebeck_coefficient_by_axis_microvolt_per_K": {"best conducting": {"300 K": [-417, -226, -76, null], "600 K": [-508, -312, -136, null], "900 K": [-563, -366, -180, null]}, "second": {"300 K": [-417, -225, -75, null], "600 K": [-507, -311, -134, null], "900 K": [-560, -363, -176, null]}, "third": {"300 K": [-417, -225, -75, null], "600 K": [-507, -311, -133, null], "900 K": [-559, -362, -176, null]}}, "conductivity_over_relaxation_time_1e18_per_ohm_m_s": {"300 K": [0.05, 0.5, 4.8, null], "600 K": [0.049, 0.49, 4.7, null], "900 K": [0.047, 0.47, 4.6, null]}, "conductivity_over_relaxation_time_by_axis_1e18_per_ohm_m_s": {"best conducting": {"300 K": [0.057, 0.57, 5.5, null], "600 K": [0.056, 0.55, 5.4, null], "900 K": [0.054, 0.54, 5.3, null]}, "second": {"300 K": [0.048, 0.48, 4.6, null], "600 K": [0.047, 0.46, 4.5, null], "900 K": [0.045, 0.45, 4.4, null]}, "third": {"300 K": [0.046, 0.45, 4.4, null], "600 K": [0.044, 0.44, 4.3, null], "900 K": [0.043, 0.42, 4.1, null]}}, "fermi_level_above_the_conduction_band_bottom_eV": {"300 K": [-0.06, 0.01, 0.13, null], "600 K": [-0.18, -0.05, 0.12, null], "900 K": [-0.31, -0.13, 0.09, null]}, "conductivity_mass_in_electron_masses": {"300 K": [0.56, 0.56, 0.58, null], "600 K": [0.58, 0.58, 0.6, null], "900 K": [0.6, 0.6, 0.61, null]}, "seebeck_mass_in_electron_masses": {"300 K": [0.55, 0.55, 0.56, null], "600 K": [0.56, 0.56, 0.56, null], "900 K": [0.56, 0.56, 0.57, null]}, "highest_power_factor_over_relaxation_time_1e10_W_per_m_K2_s": {"300 K": 3.1, "600 K": 8.5, "900 K": 15}, "doping_at_that_power_factor_per_cm3": {"300 K": 4e+19, "600 K": 1e+20, "900 K": 2e+20}, "seebeck_coefficient_at_that_power_factor_microvolt_per_K": {"300 K": -130, "600 K": -137, "900 K": -140}, "gap_of_these_bands_eV": 7.49}, "ground_state": {"method": "r²SCAN", "program": "dft", "energy_above_hull_meV_per_atom": 0, "magnetic_order": "none"}, "notes_on_the_results": {"notes": ["The bands are r²SCAN's, corrected by a fit to HSE06's own levels at 37 k-points. Near the edges the fit misses a point that is left out of it by about 1 meV, on average.", "The bands have a gap of 7.49 eV, against a gap of 6.31 eV in r²SCAN with spin–orbit coupling.", "Within 0.3 eV of their bottom, the conduction bands have minima at Γ (one valley).", "The sums count the calculated bands' states within 1.2 eV of the band edges, with BoltzTraP2's limit on the Fermi function's argument (fd._FD_XMAX) set to 60. For the second set, our script finds the mean squared velocity at each energy in bins of 0.005 meV, on up to eight randomly shifted k-meshes.", "BoltzTraP2 interpolated the bands from 1,314 k-points that symmetry leaves distinct, and misses further points near the edges by about 1 meV. The crystal's lattice planes lie up to 8.5 Å apart, so each k-point near a band edge was put on a line of 16 across the zone, at right angles to those planes. As a check, the sums were repeated with lines of half as many, and with a Fourier series that is smoother from one line to the next, each time with other random shifts. That changes the given tables of Seebeck coefficients and conductivities by 2% or less, with a coefficient's size taken as at least 86 μV/K and at most 500.", "A null Seebeck coefficient at one doping is where the Fermi level would lie over 0.5 eV beyond the gap, which wasn't calculated."]}, "run_times": {"this_property": ["r²SCAN+SOC single point with band energies, 4 runs (22 atoms, 32 k-points): from 34 s (bands at 7 k-points) to 1.9 min (bands at 99 k-points) on 16 vCPUs (Intel Xeon), summing to 5.2 min.", "Gaussian-process model of a hybrid's correction to the bands, 3 runs: 1 s each on 4 vCPUs (AMD EPYC), summing to 3 s.", "HSE06+SOC single point with band energies, 2 runs (22 atoms, 12 k-points, light settings): 2.6 min (bands at 12 k-points) and 4.2 min (bands at 18 k-points) on 16 vCPUs (Intel Xeon).", "r²SCAN+SOC single point with band energies, 10 runs (22 atoms, 32 k-points, bands at 112 k-points): 46 s to 3.8 min each on 16 vCPUs (Intel Xeon), summing to 21 min.", "BoltzTraP2, band interpolation and Boltzmann transport, 3 runs (22 atoms, 12 bands): from 31 s to 35 s (both of those: 1,314 irreducible k-points) on 4 vCPUs (AMD EPYC), summing to 99 s.", "BoltzTraP2, band interpolation and search for valleys (22 atoms, 12 bands, 200 irreducible k-points): 5 s on 4 vCPUs (AMD EPYC).", "Together these used 8.8 vCPU-hours."]}}